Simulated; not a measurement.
{"formula": "CaBi(BO3)2", "space_group": "R-3", "property": "effective masses", "method": {"name": "r²SCAN without spin–orbit coupling or phonons, as the bare bands' conductivity masses, averaged over each edge's carriers at 300 K", "program": "The DFT code and BoltzTraP2 26.3.1", "known_error": "We have no test on magnets or on bands as narrow as its holes', whose masses depend strongly on the functional, and whose real carriers often hop as small polarons."}, "notes": ["A carrier's mass is the harmonic mean over directions.", "The distance to the next band is the least at one k-point, among the states within 0.1 eV of the edge.", "The moments are held in their order, which a real crystal may have lost at 300 K. Another order, even of nearly the same energy, can halve or double a heavy mass.", "Values are capped at 50 mₑ. A heavier mass is only rough, and the interpolation's noise can make it far too light.", "The remaining notes are on the crystal's structure and ground state.", "r²SCAN can choose the wrong magnetic order, or give one to a crystal that really has none."], "caution": "Some of these results are doubtful; see the notes after them.", "values": {"electron_mass_mₑ": 2.0, "electron_masses_by_direction_mₑ": {"in the ab plane": 1.4, "along c": "over 50"}, "electron_density_of_states_mass_mₑ": 2.8, "effective_density_of_conduction_states_at_300_K_per_cm3": 1.2e+20, "distance_to_the_next_conduction_band_of_its_spin_eV": "over 5", "hole_mass_mₑ": 7.3, "hole_masses_by_direction_mₑ": {"in the ab plane": 5.0, "along c": "over 50"}, "hole_density_of_states_mass_mₑ": 20, "effective_density_of_valence_states_at_300_K_per_cm3": 2.2e+21, "distance_to_the_next_valence_band_of_its_spin_eV": 0.86}, "structure": {"cell": {"a": 5.021, "c": 16.737}, "sites": [["Ca", "3a", 0, 0, 0], ["Bi", "3b", 0, 0, 0.5], ["B", "6c", 0, 0, 0.2445], ["O", "18f", 0.0023, 0.2752, 0.246]], "relaxed_in": "r²SCAN", "starting_structure": "a calculated one from the Alexandria database"}, "ground_state": {"method": "r²SCAN", "program": "dft", "energy_above_hull_meV_per_atom": 45, "magnetic_order": "antiferromagnetic"}, "notes_on_the_results": {"notes": ["Electrons: 1.36 mₑ in the ab plane and 10000 along c, with a harmonic mean of 2.04. Their density-of-states mass, with all bands and valleys, is 2.82 mₑ. At the edge's own wavevector, the next band of its spin lies 5.24 eV higher. Among the states within 0.1 eV of the edge, that vertical distance falls to about 5.15 eV.", "Holes: 4.98 mₑ in the ab plane and 140 along c, with a harmonic mean of 7.34. Their density-of-states mass, with all bands and valleys, is 19.7 mₑ. At the edge's own wavevector, the next band of its spin lies 1.17 eV lower. Among the states within 0.1 eV of the edge, that vertical distance falls to about 0.86 eV.", "The gap of these bands, 0.32 eV, is well under HSE06's, 0.98, so their edges may be other states than the real ones, or have other shapes.", "The magnetic cell is twice as large as the crystal's primitive cell. That folds the bands, so the next band can be the same one, brought from another wavevector.", "The remaining notes are on the crystal's structure and ground state.", "Each spin is spread over several atoms or lies between them. The spin density's absolute value adds up to 1.11 μB per formula unit, and the moments within atomic spheres, without their signs, to 0.72. The state that counts as parallel spins has a net moment of 1.00 μB per formula unit.", "In r²SCAN, a gap as narrow as this crystal's is often half the real one, or less.", "By the formula's charges, its Bi has a partly filled s shell, so in the real crystal those ions may split into two valences, and have no moments. In our tests the lowest forms of BaBiO₃, SrBiO₃ and BiO₂ had two Bi sites and no moments."]}, "run_times": {"this_property": ["r²SCAN single point with band energies, 2 runs (20 atoms, 200 k-points, spin-polarised): 22 s (bands at 1 k-point) and 4.6 min (bands at 46 k-points) on 4 vCPUs (Intel Xeon).", "r²SCAN single point with band energies, 3 runs (20 atoms, 200 k-points, spin-polarised): from 29 s (bands at 236 k-points) to 79 s (bands at 320 k-points) on 16 vCPUs (Intel Xeon), summing to 2.6 min.", "BoltzTraP2, band interpolation and Boltzmann transport (20 atoms, 4 bands, 242 irreducible k-points): 6 s on 4 vCPUs (AMD EPYC).", "Together these used 62 vCPU-minutes."]}}